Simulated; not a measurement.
{"series": "on several surfaces: Mo(NtBu)₂(NMe₂)₂ binds at X–H and loses NMe₂ as HNMe₂", "what_changes": "the surface", "about": "These values are gathered from the members' own records, and the series may have further members that aren't given here. A pair of members is compared in the methods that have both. The methods disagree on it if two put it in opposite orders, each by more than any stated margin, and it's otherwise too close to tell if one is within that margin. Signs are counted likewise. A percentage is null where the mean size is within the margin. Agreement between methods doesn't show that they're right.", "quantities": [{"quantity": "the barrier from the lowest earlier minimum on the surface to the saddle, in eV", "methods_and_checks": [{"for": ["Si(100)-(2×1), with one H on each dimer atom"], "about": "Plane-wave PAW DFT on slabs in the DFT code, with no zero-point terms. A learned potential proposed the structures, r²SCAN+rVV10 converged them, and any other method is a single point on those. This sort of step hasn't been checked against measurements. Where 17 of our saddles' energies from the gas were set against experiments, mostly for small molecules on silicon and metals, r²SCAN+rVV10 was off by 0.38 eV on average (70% of their mean size), and too low in 16. On the same structures the error was 0.30 eV (55%) in rev-vdW-DF2, 0.28 eV (51%) in RPBE. RPBE has no dispersion term, so can put a state that dispersion binds, as it does a large adsorbed molecule, far too high. The methods' agreement is therefore also counted without it."}, {"for": ["hydroxylated monoclinic HfO₂(-111), with 2.3 terminal OH and 2.3 bridging OH per nm²", "hydroxylated α-Al₂O₃(0001), with 15.3 bridging OH per nm²", "α-cristobalite SiO₂(101) with 4.9 single silanols per nm²", "β-Si₃N₄(0001) with 6.0 NH₂ and 6.0 NH per nm²"], "about": "Plane-wave PAW DFT on slabs in the DFT code, with no zero-point terms. A learned potential proposed the structures, r²SCAN+rVV10 converged them, and any other method is a single point on those. This sort of step missed our check against measurements. Against 4 measured apparent activation energies, of silanes with silica's OH and of water with Al–CH₃, with zero-point terms added, r²SCAN+rVV10 was off by 0.27 eV on average (31% of their mean size), and too low in 2. On the same structures the error was 0.26 eV (30%) in HSE06-D3(BJ), 0.28 eV (33%) in rev-vdW-DF2, 0.48 eV (56%) in RPBE. Of 5 differences over 0.3 eV between those cases, r²SCAN+rVV10 had the right sign in 3, and was off by 0.45 eV (55%) on average. One reference was measured in supercritical CO₂, and one is our slope through two measured rates. No barrier of a metal precursor, or on a nitride, was checked. As a rough test of energies, one molecule's ligand exchanges in r²SCAN+rVV10 released this share of a whole cycle's measured heat, which includes the film's condensation: 72% for Al₂O₃. RPBE has no dispersion term, so can put a state that dispersion binds, as it does a large adsorbed molecule, far too high. The methods' agreement is therefore also counted without it."}], "members": [{"member": "Si(100)-(2×1), with one H on each dimer atom", "note": "No path was found."}, {"member": "hydroxylated monoclinic HfO₂(-111), with 2.3 terminal OH and 2.3 bridging OH per nm²", "note": "A path with no barrier was found."}, {"member": "hydroxylated α-Al₂O₃(0001), with 15.3 bridging OH per nm²", "note": "Its own record lists a doubt.", "r²SCAN+rVV10": 0.76, "HSE06-D3(BJ)": 0.82, "rev-vdW-DF2": 0.77, "RPBE": 1.78, "ωB97M-V": 0.92}, {"member": "α-cristobalite SiO₂(101) with 4.9 single silanols per nm²", "note": "A path with no barrier was found."}, {"member": "β-Si₃N₄(0001) with 6.0 NH₂ and 6.0 NH per nm²", "note": "Its own record lists a doubt.", "r²SCAN+rVV10": 0.83, "HSE06-D3(BJ)": 0.89, "rev-vdW-DF2": 0.94, "RPBE": 2.09, "ωB97M-V": 0.93}], "agreement": {"margin": 0.03, "all methods but RPBE": {"on_each_member's_sign": {"agree": 2, "disagree": 0}, "on_each_pair's_order": {"agree": 0, "disagree": 0, "too_close_to_tell": 1}}, "all methods": {"on_each_member's_sign": {"agree": 2, "disagree": 0}, "on_each_pair's_order": {"agree": 0, "disagree": 0, "too_close_to_tell": 1}}, "HSE06-D3(BJ) against r²SCAN+rVV10": {"on_each_member's_sign": {"agree": 2, "disagree": 0}, "on_each_pair's_order": {"agree": 1, "disagree": 0}, "mean_difference": 0.06, "mean_absolute_difference_as_percent_of_the_mean_size": 7.5, "mean_absolute_difference_in_changes_between_members_as_percent_of_their_mean_size": 0.0}, "rev-vdW-DF2 against r²SCAN+rVV10": {"on_each_member's_sign": {"agree": 2, "disagree": 0}, "on_each_pair's_order": {"agree": 1, "disagree": 0}, "mean_difference": 0.06, "mean_absolute_difference_as_percent_of_the_mean_size": 7.5, "mean_absolute_difference_in_changes_between_members_as_percent_of_their_mean_size": 142.9}, "ωB97M-V against r²SCAN+rVV10": {"on_each_member's_sign": {"agree": 2, "disagree": 0}, "on_each_pair's_order": {"agree": 0, "disagree": 0, "too_close_to_tell": 1}, "mean_difference": 0.13, "mean_absolute_difference_as_percent_of_the_mean_size": 16.4, "mean_absolute_difference_in_changes_between_members_as_percent_of_their_mean_size": 85.7}, "RPBE against r²SCAN+rVV10": {"on_each_member's_sign": {"agree": 2, "disagree": 0}, "on_each_pair's_order": {"agree": 1, "disagree": 0}, "mean_difference": 1.14, "mean_absolute_difference_as_percent_of_the_mean_size": 143.4, "mean_absolute_difference_in_changes_between_members_as_percent_of_their_mean_size": 342.9}}}, {"quantity": "the largest rise on the whole way from the reactants to the products, any desorption included, in eV", "methods_and_checks": [{"for": ["Si(100)-(2×1), with one H on each dimer atom"], "about": "Plane-wave PAW DFT on slabs in the DFT code, with no zero-point terms. A learned potential proposed the structures, r²SCAN+rVV10 converged them, and any other method is a single point on those. This sort of step hasn't been checked against measurements. Where 17 of our saddles' energies from the gas were set against experiments, mostly for small molecules on silicon and metals, r²SCAN+rVV10 was off by 0.38 eV on average (70% of their mean size), and too low in 16. On the same structures the error was 0.30 eV (55%) in rev-vdW-DF2, 0.28 eV (51%) in RPBE. RPBE has no dispersion term, so can put a state that dispersion binds, as it does a large adsorbed molecule, far too high. The methods' agreement is therefore also counted without it."}, {"for": ["hydroxylated monoclinic HfO₂(-111), with 2.3 terminal OH and 2.3 bridging OH per nm²", "hydroxylated α-Al₂O₃(0001), with 15.3 bridging OH per nm²", "α-cristobalite SiO₂(101) with 4.9 single silanols per nm²", "β-Si₃N₄(0001) with 6.0 NH₂ and 6.0 NH per nm²"], "about": "Plane-wave PAW DFT on slabs in the DFT code, with no zero-point terms. A learned potential proposed the structures, r²SCAN+rVV10 converged them, and any other method is a single point on those. This sort of step missed our check against measurements. Against 4 measured apparent activation energies, of silanes with silica's OH and of water with Al–CH₃, with zero-point terms added, r²SCAN+rVV10 was off by 0.27 eV on average (31% of their mean size), and too low in 2. On the same structures the error was 0.26 eV (30%) in HSE06-D3(BJ), 0.28 eV (33%) in rev-vdW-DF2, 0.48 eV (56%) in RPBE. Of 5 differences over 0.3 eV between those cases, r²SCAN+rVV10 had the right sign in 3, and was off by 0.45 eV (55%) on average. One reference was measured in supercritical CO₂, and one is our slope through two measured rates. No barrier of a metal precursor, or on a nitride, was checked. As a rough test of energies, one molecule's ligand exchanges in r²SCAN+rVV10 released this share of a whole cycle's measured heat, which includes the film's condensation: 72% for Al₂O₃. RPBE has no dispersion term, so can put a state that dispersion binds, as it does a large adsorbed molecule, far too high. The methods' agreement is therefore also counted without it."}], "members": [{"member": "Si(100)-(2×1), with one H on each dimer atom", "note": "No path was found."}, {"member": "hydroxylated monoclinic HfO₂(-111), with 2.3 terminal OH and 2.3 bridging OH per nm²", "note": "A path with no barrier was found. The rise from the adsorbed complex is unknown."}, {"member": "hydroxylated α-Al₂O₃(0001), with 15.3 bridging OH per nm²", "note": "Its own record lists a doubt.", "r²SCAN+rVV10": 0.76, "HSE06-D3(BJ)": 0.82, "rev-vdW-DF2": 0.77, "RPBE": 2.41, "ωB97M-V": 0.92}, {"member": "α-cristobalite SiO₂(101) with 4.9 single silanols per nm²", "note": "A path with no barrier was found. The rise from the adsorbed complex is unknown."}, {"member": "β-Si₃N₄(0001) with 6.0 NH₂ and 6.0 NH per nm²", "note": "Its own record lists a doubt.", "r²SCAN+rVV10": 0.83, "HSE06-D3(BJ)": 0.89, "rev-vdW-DF2": 0.94, "RPBE": 2.63, "ωB97M-V": 0.93}], "agreement": {"margin": 0.03, "all methods but RPBE": {"on_each_member's_sign": {"agree": 2, "disagree": 0}, "on_each_pair's_order": {"agree": 0, "disagree": 0, "too_close_to_tell": 1}}, "all methods": {"on_each_member's_sign": {"agree": 2, "disagree": 0}, "on_each_pair's_order": {"agree": 0, "disagree": 0, "too_close_to_tell": 1}}, "HSE06-D3(BJ) against r²SCAN+rVV10": {"on_each_member's_sign": {"agree": 2, "disagree": 0}, "on_each_pair's_order": {"agree": 1, "disagree": 0}, "mean_difference": 0.06, "mean_absolute_difference_as_percent_of_the_mean_size": 7.5, "mean_absolute_difference_in_changes_between_members_as_percent_of_their_mean_size": 0.0}, "rev-vdW-DF2 against r²SCAN+rVV10": {"on_each_member's_sign": {"agree": 2, "disagree": 0}, "on_each_pair's_order": {"agree": 1, "disagree": 0}, "mean_difference": 0.06, "mean_absolute_difference_as_percent_of_the_mean_size": 7.5, "mean_absolute_difference_in_changes_between_members_as_percent_of_their_mean_size": 142.9}, "ωB97M-V against r²SCAN+rVV10": {"on_each_member's_sign": {"agree": 2, "disagree": 0}, "on_each_pair's_order": {"agree": 0, "disagree": 0, "too_close_to_tell": 1}, "mean_difference": 0.13, "mean_absolute_difference_as_percent_of_the_mean_size": 16.4, "mean_absolute_difference_in_changes_between_members_as_percent_of_their_mean_size": 85.7}, "RPBE against r²SCAN+rVV10": {"on_each_member's_sign": {"agree": 2, "disagree": 0}, "on_each_pair's_order": {"agree": 1, "disagree": 0}, "mean_difference": 1.73, "mean_absolute_difference_as_percent_of_the_mean_size": 217.0, "mean_absolute_difference_in_changes_between_members_as_percent_of_their_mean_size": 214.3}}}, {"quantity": "the saddle's energy from the gas, in eV", "methods_and_checks": [{"for": ["Si(100)-(2×1), with one H on each dimer atom"], "about": "Plane-wave PAW DFT on slabs in the DFT code, with no zero-point terms. A learned potential proposed the structures, r²SCAN+rVV10 converged them, and any other method is a single point on those. This sort of step hasn't been checked against measurements. Where 17 of our saddles' energies from the gas were set against experiments, mostly for small molecules on silicon and metals, r²SCAN+rVV10 was off by 0.38 eV on average (70% of their mean size), and too low in 16. On the same structures the error was 0.30 eV (55%) in rev-vdW-DF2, 0.28 eV (51%) in RPBE. RPBE has no dispersion term, so can put a state that dispersion binds, as it does a large adsorbed molecule, far too high. The methods' agreement is therefore also counted without it."}, {"for": ["hydroxylated monoclinic HfO₂(-111), with 2.3 terminal OH and 2.3 bridging OH per nm²", "hydroxylated α-Al₂O₃(0001), with 15.3 bridging OH per nm²", "α-cristobalite SiO₂(101) with 4.9 single silanols per nm²", "β-Si₃N₄(0001) with 6.0 NH₂ and 6.0 NH per nm²"], "about": "Plane-wave PAW DFT on slabs in the DFT code, with no zero-point terms. A learned potential proposed the structures, r²SCAN+rVV10 converged them, and any other method is a single point on those. This sort of step missed our check against measurements. Against 4 measured apparent activation energies, of silanes with silica's OH and of water with Al–CH₃, with zero-point terms added, r²SCAN+rVV10 was off by 0.27 eV on average (31% of their mean size), and too low in 2. On the same structures the error was 0.26 eV (30%) in HSE06-D3(BJ), 0.28 eV (33%) in rev-vdW-DF2, 0.48 eV (56%) in RPBE. Of 5 differences over 0.3 eV between those cases, r²SCAN+rVV10 had the right sign in 3, and was off by 0.45 eV (55%) on average. One reference was measured in supercritical CO₂, and one is our slope through two measured rates. No barrier of a metal precursor, or on a nitride, was checked. As a rough test of energies, one molecule's ligand exchanges in r²SCAN+rVV10 released this share of a whole cycle's measured heat, which includes the film's condensation: 72% for Al₂O₃. RPBE has no dispersion term, so can put a state that dispersion binds, as it does a large adsorbed molecule, far too high. The methods' agreement is therefore also counted without it."}], "members": [{"member": "Si(100)-(2×1), with one H on each dimer atom", "note": "No path was found."}, {"member": "hydroxylated monoclinic HfO₂(-111), with 2.3 terminal OH and 2.3 bridging OH per nm²", "note": "A path with no barrier was found."}, {"member": "hydroxylated α-Al₂O₃(0001), with 15.3 bridging OH per nm²", "note": "Its own record lists a doubt.", "r²SCAN+rVV10": -0.27, "HSE06-D3(BJ)": -0.35, "rev-vdW-DF2": -0.09, "RPBE": 2.41, "ωB97M-V": -0.19}, {"member": "α-cristobalite SiO₂(101) with 4.9 single silanols per nm²", "note": "A path with no barrier was found."}, {"member": "β-Si₃N₄(0001) with 6.0 NH₂ and 6.0 NH per nm²", "note": "Its own record lists a doubt.", "r²SCAN+rVV10": 0.03, "HSE06-D3(BJ)": 0.04, "rev-vdW-DF2": 0.29, "RPBE": 2.63, "ωB97M-V": 0.08}], "agreement": {"margin": 0.03, "all methods but RPBE": {"on_each_member's_sign": {"agree": 1, "disagree": 0, "too_close_to_tell": 1}, "on_each_pair's_order": {"agree": 1, "disagree": 0}}, "all methods": {"on_each_member's_sign": {"agree": 0, "disagree": 1, "too_close_to_tell": 1}, "on_each_pair's_order": {"agree": 1, "disagree": 0}}, "HSE06-D3(BJ) against r²SCAN+rVV10": {"on_each_member's_sign": {"agree": 1, "disagree": 0, "too_close_to_tell": 1}, "on_each_pair's_order": {"agree": 1, "disagree": 0}, "mean_difference": -0.035, "mean_absolute_difference_as_percent_of_the_mean_size": 30.0, "mean_absolute_difference_in_changes_between_members_as_percent_of_their_mean_size": 30.0}, "rev-vdW-DF2 against r²SCAN+rVV10": {"on_each_member's_sign": {"agree": 1, "disagree": 0, "too_close_to_tell": 1}, "on_each_pair's_order": {"agree": 1, "disagree": 0}, "mean_difference": 0.22, "mean_absolute_difference_as_percent_of_the_mean_size": 146.7, "mean_absolute_difference_in_changes_between_members_as_percent_of_their_mean_size": 26.7}, "ωB97M-V against r²SCAN+rVV10": {"on_each_member's_sign": {"agree": 1, "disagree": 0, "too_close_to_tell": 1}, "on_each_pair's_order": {"agree": 1, "disagree": 0}, "mean_difference": 0.065, "mean_absolute_difference_as_percent_of_the_mean_size": 43.3, "mean_absolute_difference_in_changes_between_members_as_percent_of_their_mean_size": 10.0}, "RPBE against r²SCAN+rVV10": {"on_each_member's_sign": {"agree": 0, "disagree": 1, "too_close_to_tell": 1}, "on_each_pair's_order": {"agree": 1, "disagree": 0}, "mean_difference": 2.64, "mean_absolute_difference_as_percent_of_the_mean_size": 1760.0, "mean_absolute_difference_in_changes_between_members_as_percent_of_their_mean_size": 26.7}}}, {"quantity": "the adsorption energy, in eV", "methods_and_checks": [{"for": ["Si(100)-(2×1), with one H on each dimer atom"], "about": "Plane-wave PAW DFT on slabs in the DFT code, with no zero-point terms. A learned potential proposed the structures, r²SCAN+rVV10 converged them, and any other method is a single point on those. This sort of step hasn't been checked against measurements. Where 17 of our saddles' energies from the gas were set against experiments, mostly for small molecules on silicon and metals, r²SCAN+rVV10 was off by 0.38 eV on average (70% of their mean size), and too low in 16. On the same structures the error was 0.30 eV (55%) in rev-vdW-DF2, 0.28 eV (51%) in RPBE. RPBE has no dispersion term, so can put a state that dispersion binds, as it does a large adsorbed molecule, far too high. The methods' agreement is therefore also counted without it."}, {"for": ["hydroxylated monoclinic HfO₂(-111), with 2.3 terminal OH and 2.3 bridging OH per nm²", "hydroxylated α-Al₂O₃(0001), with 15.3 bridging OH per nm²", "α-cristobalite SiO₂(101) with 4.9 single silanols per nm²", "β-Si₃N₄(0001) with 6.0 NH₂ and 6.0 NH per nm²"], "about": "Plane-wave PAW DFT on slabs in the DFT code, with no zero-point terms. A learned potential proposed the structures, r²SCAN+rVV10 converged them, and any other method is a single point on those. This sort of step missed our check against measurements. Against 4 measured apparent activation energies, of silanes with silica's OH and of water with Al–CH₃, with zero-point terms added, r²SCAN+rVV10 was off by 0.27 eV on average (31% of their mean size), and too low in 2. On the same structures the error was 0.26 eV (30%) in HSE06-D3(BJ), 0.28 eV (33%) in rev-vdW-DF2, 0.48 eV (56%) in RPBE. Of 5 differences over 0.3 eV between those cases, r²SCAN+rVV10 had the right sign in 3, and was off by 0.45 eV (55%) on average. One reference was measured in supercritical CO₂, and one is our slope through two measured rates. No barrier of a metal precursor, or on a nitride, was checked. As a rough test of energies, one molecule's ligand exchanges in r²SCAN+rVV10 released this share of a whole cycle's measured heat, which includes the film's condensation: 72% for Al₂O₃. RPBE has no dispersion term, so can put a state that dispersion binds, as it does a large adsorbed molecule, far too high. The methods' agreement is therefore also counted without it."}], "members": [{"member": "Si(100)-(2×1), with one H on each dimer atom", "r²SCAN+rVV10": -0.74, "HSE06-D3(BJ)": -0.92, "rev-vdW-DF2": -0.7, "RPBE": 0.63, "ωB97M-V": -0.9}, {"member": "hydroxylated monoclinic HfO₂(-111), with 2.3 terminal OH and 2.3 bridging OH per nm²", "note": "Its own record lists a doubt. Its largest rise ends at a product far above its lowest.", "r²SCAN+rVV10": -2.16, "HSE06-D3(BJ)": -2.23, "rev-vdW-DF2": -1.5, "RPBE": 1.84, "ωB97M-V": -2.45}, {"member": "hydroxylated α-Al₂O₃(0001), with 15.3 bridging OH per nm²", "note": "Its own record lists a doubt.", "r²SCAN+rVV10": -1.03, "HSE06-D3(BJ)": -1.17, "rev-vdW-DF2": -0.86, "RPBE": 0.63, "ωB97M-V": -1.11}, {"member": "α-cristobalite SiO₂(101) with 4.9 single silanols per nm²", "r²SCAN+rVV10": -1.28, "HSE06-D3(BJ)": -1.29, "rev-vdW-DF2": -1.13, "RPBE": 0.29, "ωB97M-V": -1.21}, {"member": "β-Si₃N₄(0001) with 6.0 NH₂ and 6.0 NH per nm²", "note": "Its own record lists a doubt.", "r²SCAN+rVV10": -0.8, "HSE06-D3(BJ)": -0.86, "rev-vdW-DF2": -0.65, "RPBE": 0.54, "ωB97M-V": -0.85}], "agreement": {"margin": 0.03, "all methods but RPBE": {"on_each_member's_sign": {"agree": 5, "disagree": 0}, "on_each_pair's_order": {"agree": 9, "disagree": 1}}, "all methods": {"on_each_member's_sign": {"agree": 0, "disagree": 5}, "on_each_pair's_order": {"agree": 3, "disagree": 6, "too_close_to_tell": 1}}, "HSE06-D3(BJ) against r²SCAN+rVV10": {"on_each_member's_sign": {"agree": 5, "disagree": 0}, "on_each_pair's_order": {"agree": 9, "disagree": 1}, "mean_difference": -0.092, "mean_absolute_difference_as_percent_of_the_mean_size": 7.7, "mean_absolute_difference_in_changes_between_members_as_percent_of_their_mean_size": 12.7}, "rev-vdW-DF2 against r²SCAN+rVV10": {"on_each_member's_sign": {"agree": 5, "disagree": 0}, "on_each_pair's_order": {"agree": 9, "disagree": 1}, "mean_difference": 0.234, "mean_absolute_difference_as_percent_of_the_mean_size": 19.5, "mean_absolute_difference_in_changes_between_members_as_percent_of_their_mean_size": 38.0}, "ωB97M-V against r²SCAN+rVV10": {"on_each_member's_sign": {"agree": 5, "disagree": 0}, "on_each_pair's_order": {"agree": 9, "disagree": 1}, "mean_difference": -0.102, "mean_absolute_difference_as_percent_of_the_mean_size": 10.8, "mean_absolute_difference_in_changes_between_members_as_percent_of_their_mean_size": 25.0}, "RPBE against r²SCAN+rVV10": {"on_each_member's_sign": {"agree": 0, "disagree": 5}, "on_each_pair's_order": {"agree": 4, "disagree": 5, "too_close_to_tell": 1}, "mean_difference": 1.99, "mean_absolute_difference_as_percent_of_the_mean_size": 165.4, "mean_absolute_difference_in_changes_between_members_as_percent_of_their_mean_size": 169.0}}}, {"quantity": "the reaction energy, in eV", "methods_and_checks": [{"for": ["Si(100)-(2×1), with one H on each dimer atom"], "about": "Plane-wave PAW DFT on slabs in the DFT code, with no zero-point terms. A learned potential proposed the structures, r²SCAN+rVV10 converged them, and any other method is a single point on those. This sort of step hasn't been checked against measurements. Where 17 of our saddles' energies from the gas were set against experiments, mostly for small molecules on silicon and metals, r²SCAN+rVV10 was off by 0.38 eV on average (70% of their mean size), and too low in 16. On the same structures the error was 0.30 eV (55%) in rev-vdW-DF2, 0.28 eV (51%) in RPBE. RPBE has no dispersion term, so can put a state that dispersion binds, as it does a large adsorbed molecule, far too high. The methods' agreement is therefore also counted without it."}, {"for": ["hydroxylated monoclinic HfO₂(-111), with 2.3 terminal OH and 2.3 bridging OH per nm²", "hydroxylated α-Al₂O₃(0001), with 15.3 bridging OH per nm²", "α-cristobalite SiO₂(101) with 4.9 single silanols per nm²", "β-Si₃N₄(0001) with 6.0 NH₂ and 6.0 NH per nm²"], "about": "Plane-wave PAW DFT on slabs in the DFT code, with no zero-point terms. A learned potential proposed the structures, r²SCAN+rVV10 converged them, and any other method is a single point on those. This sort of step missed our check against measurements. Against 4 measured apparent activation energies, of silanes with silica's OH and of water with Al–CH₃, with zero-point terms added, r²SCAN+rVV10 was off by 0.27 eV on average (31% of their mean size), and too low in 2. On the same structures the error was 0.26 eV (30%) in HSE06-D3(BJ), 0.28 eV (33%) in rev-vdW-DF2, 0.48 eV (56%) in RPBE. Of 5 differences over 0.3 eV between those cases, r²SCAN+rVV10 had the right sign in 3, and was off by 0.45 eV (55%) on average. One reference was measured in supercritical CO₂, and one is our slope through two measured rates. No barrier of a metal precursor, or on a nitride, was checked. As a rough test of energies, one molecule's ligand exchanges in r²SCAN+rVV10 released this share of a whole cycle's measured heat, which includes the film's condensation: 72% for Al₂O₃. RPBE has no dispersion term, so can put a state that dispersion binds, as it does a large adsorbed molecule, far too high. The methods' agreement is therefore also counted without it."}], "members": [{"member": "Si(100)-(2×1), with one H on each dimer atom", "r²SCAN+rVV10": -0.46, "HSE06-D3(BJ)": -0.85, "rev-vdW-DF2": -0.46, "RPBE": 0.44, "ωB97M-V": -0.68}, {"member": "hydroxylated monoclinic HfO₂(-111), with 2.3 terminal OH and 2.3 bridging OH per nm²", "note": "Its own record lists a doubt. Its largest rise ends at a product far above its lowest.", "r²SCAN+rVV10": -2.74, "HSE06-D3(BJ)": -2.8, "rev-vdW-DF2": -2.2, "RPBE": 0.06, "ωB97M-V": -2.83}, {"member": "hydroxylated α-Al₂O₃(0001), with 15.3 bridging OH per nm²", "note": "Its own record lists a doubt.", "r²SCAN+rVV10": -1.45, "HSE06-D3(BJ)": -1.72, "rev-vdW-DF2": -1.25, "RPBE": 0.36, "ωB97M-V": -1.57}, {"member": "α-cristobalite SiO₂(101) with 4.9 single silanols per nm²", "note": "In RPBE another of its products lies lower.", "r²SCAN+rVV10": -1.37, "HSE06-D3(BJ)": -1.51, "rev-vdW-DF2": -1.23, "RPBE": -0.36, "ωB97M-V": -1.4}, {"member": "β-Si₃N₄(0001) with 6.0 NH₂ and 6.0 NH per nm²", "note": "Its own record lists a doubt.", "r²SCAN+rVV10": -0.68, "HSE06-D3(BJ)": -0.88, "rev-vdW-DF2": -0.52, "RPBE": 0.53, "ωB97M-V": -0.79}], "agreement": {"margin": 0.03, "all methods but RPBE": {"on_each_member's_sign": {"agree": 5, "disagree": 0}, "on_each_pair's_order": {"agree": 8, "disagree": 0, "too_close_to_tell": 2}}, "all methods": {"on_each_member's_sign": {"agree": 1, "disagree": 4}, "on_each_pair's_order": {"agree": 7, "disagree": 3}}, "HSE06-D3(BJ) against r²SCAN+rVV10": {"on_each_member's_sign": {"agree": 5, "disagree": 0}, "on_each_pair's_order": {"agree": 9, "disagree": 0, "too_close_to_tell": 1}, "mean_difference": -0.212, "mean_absolute_difference_as_percent_of_the_mean_size": 15.8, "mean_absolute_difference_in_changes_between_members_as_percent_of_their_mean_size": 14.8}, "rev-vdW-DF2 against r²SCAN+rVV10": {"on_each_member's_sign": {"agree": 5, "disagree": 0}, "on_each_pair's_order": {"agree": 9, "disagree": 0, "too_close_to_tell": 1}, "mean_difference": 0.208, "mean_absolute_difference_as_percent_of_the_mean_size": 15.5, "mean_absolute_difference_in_changes_between_members_as_percent_of_their_mean_size": 21.4}, "ωB97M-V against r²SCAN+rVV10": {"on_each_member's_sign": {"agree": 5, "disagree": 0}, "on_each_pair's_order": {"agree": 10, "disagree": 0}, "mean_difference": -0.114, "mean_absolute_difference_as_percent_of_the_mean_size": 8.5, "mean_absolute_difference_in_changes_between_members_as_percent_of_their_mean_size": 7.7}, "RPBE against r²SCAN+rVV10": {"on_each_member's_sign": {"agree": 1, "disagree": 4}, "on_each_pair's_order": {"agree": 7, "disagree": 3}, "mean_difference": 1.55, "mean_absolute_difference_as_percent_of_the_mean_size": 115.4, "mean_absolute_difference_in_changes_between_members_as_percent_of_their_mean_size": 86.3}}}]}